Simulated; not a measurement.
{"formula": "NdTiGe", "space_group": "P4/nmm", "property": "plasma frequency and Fermi velocity", "method": {"name": "r²SCAN", "program": "Our DFT code and BoltzTraP2 26.3.1", "known_error": "In our tests on 28 metals, its plasma frequencies missed the measured ones by 13% in the median and were mostly too high, most of all in the magnets Fe and FeSn, at 1.7 and 2.6 times the measured."}, "notes": ["BoltzTraP2 interpolated the bands from 160 irreducible k-points. The sums over the Fermi surface are at 300 K, without spin–orbit coupling. The plasma frequency is Drude's, unscreened. All electrons are taken to have one mean free path λ, which isn't calculated. Correlations that make electrons heavier are left out.", "These are the figures of the magnetic order that is given, and can change much with that order.", "The remaining notes are on the crystal's structure and ground state.", "A real form can lie above another if it is made at high pressure or temperature. DFT can also misrank two forms, as r²SCAN puts rutile above anatase, and hcp Co above bcc.", "Nd is calculated as trivalent, with its 4f electrons held in the core, so their moment and levels are left out. Its PAW file is pslibrary's, regenerated with an added f projector that was set by agreement with VASP.", "A non-collinear magnetic order, of which none was calculated, may be lower.", "r²SCAN can give a metal moments that are too large, or that the real one lacks, and can choose the wrong order."], "caution": "The crystal's structure or ground state is in some doubt; see the notes after the results.", "values": {"plasma_frequency_eV": 2.92, "rms_fermi_velocity_1e5_m_per_s": 3.1, "resistivity_times_mean_free_path_1e-16_ohm_m2": 20.2, "lowest_plasma_frequency_eV": 2.36, "highest_plasma_frequency_eV": 3.16, "resistivity_times_mean_free_path_along_best_axis_1e-16_ohm_m2": 18.8, "resistivity_times_mean_free_path_along_worst_axis_1e-16_ohm_m2": 23.6, "spin_polarisation_of_current_percent": 39}, "structure": {"origin_choice": 2, "cell": {"a": 4.113, "c": 8.051}, "sites": [["Nd", "2c", 0.25, 0.25, 0.3506], ["Ti", "2a", 0.75, 0.25, 0], ["Ge", "2c", 0.25, 0.25, 0.7773]], "relaxed_in": "r²SCAN", "starting_structure": "a measured one from the Crystallography Open Database"}, "ground_state": {"method": "r²SCAN", "program": "our DFT code", "energy_above_hull_meV_per_atom": 8, "magnetic_order_without_4f_moments": "ferromagnetic", "kind_of_order_is_decided_in_this_method": false}, "notes_on_the_results": {"notes": ["The plasma frequency is 3.16 eV in the ab plane and 2.36 along c, with a root mean square of 2.92.", "The resistivity times λ is 18.8 × 10⁻¹⁶ Ω m² in the ab plane and 23.6 along c, with a harmonic mean of 20.2.", "The mean plasma frequency is 2.43 eV for the majority spin and 1.61 eV for the minority spin, which add in squares. In these sums the two spins have 0.28 and 0.49 states per eV and atom, with root-mean-square velocities of 4.28 and 2.15 × 10⁵ m/s. With one relaxation time, the current's spin polarisation is 39%, in favour of the majority spin.", "The remaining notes are on the crystal's structure and ground state.", "The crystal lies 8 meV per atom above another structure of this formula, one built by analogy in space group I4/mmm.", "The magnetic order is undecided, since the lowest states are too close to rank with confidence."]}, "run_times": {"this_property": ["Our DFT code, r²SCAN single point with band energies, 3 runs (6 atoms, 720 k-points, spin-polarised): from 14 s (bands at 65 k-points) to 28 s (bands at 320 k-points) on 16 vCPUs (AMD EPYC), summing to 62 s.", "BoltzTraP2, band interpolation and Boltzmann transport, 2 runs (6 atoms, 11 bands): 4 s (160 irreducible k-points) and 5 s (65 irreducible k-points) on 4 vCPUs (Intel Xeon).", "Together these used 17 vCPU-minutes."]}}